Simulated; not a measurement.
{"formula": "YAgO2", "space_group": "P6_3/mmc", "property": "Seebeck coefficient against doping and temperature", "of": {"carriers": "holes"}, "method": {"name": "Boltzmann equation at a constant relaxation time, on r²SCAN's bands with spin–orbit coupling", "program": "The DFT code and BoltzTraP2 26.3.1", "known_error": "In our only tests with gaps over 1 eV in r²SCAN, on three oxides and TiCoSb, whose gaps reach 2.2 eV, it fell short of all 14 measured coefficients, typically by a third. Our checks add no k-points between the lines that a note describes, so a value can occasionally be off by several times what they show, above all where many bands cross near an edge, as in a supercell."}, "notes": ["Each mass is that of one parabolic band with as many holes and the same conductivity or Seebeck coefficient.", "The values without an axis are for grains of all orientations side by side.", "While one sign of carrier conducts, the coefficient depends on how the relaxation time changes with energy, and not on its length. The second set of values has scattering in proportion to the density of states, which in doped crystals missed measurements by more, nearly always falling short, and sometimes had the wrong sign.", "Doping only moves the Fermi level in the static crystal's bands, which is crude at 10²¹ per cm³. Phonon drag and polarons are left out, and whether the crystal can be so doped or so heated isn't calculated.", "The remaining notes are on the crystal's structure and ground state.", "r²SCAN puts Cu's and Ag's filled d levels too high, so such a compound's gap is typically 0.8 to 1.5 eV too narrow, and can close."], "caution": "Some of these results are doubtful; see the notes after them.", "values": {"net_doping_per_cm3": [1e+18, 1e+19, 1e+20, 1e+21], "seebeck_coefficient_microvolt_per_K": {"300 K": [798, 600, 401, 203], "600 K": [845, 647, 448, 248], "900 K": [868, 670, 471, 271]}, "seebeck_coefficient_with_scattering_by_density_of_states_microvolt_per_K": {"300 K": [819, 620, 422, 227], "600 K": [877, 679, 480, 281], "900 K": [898, 700, 501, 300]}, "seebeck_coefficient_by_axis_microvolt_per_K": {"a": {"300 K": [796, 598, 399, 201], "600 K": [845, 647, 448, 249], "900 K": [868, 670, 471, 271]}, "c": {"300 K": [null, null, null, null], "600 K": [845, 646, 448, 246], "900 K": [866, 667, 469, 268]}}, "conductivity_over_relaxation_time_1e18_per_ohm_m_s": {"300 K": [0.01, 0.1, 1.0, 10], "600 K": [0.01, 0.1, 1.0, 10], "900 K": [0.01, 0.1, 1.0, 10]}, "conductivity_over_relaxation_time_by_axis_1e18_per_ohm_m_s": {"a": {"300 K": [0.013, 0.13, 1.3, 13], "600 K": [0.013, 0.13, 1.3, 13], "900 K": [0.013, 0.13, 1.3, 13]}, "c": {"300 K": [null, null, null, null], "600 K": [0.0044, 0.044, 0.44, 4.4], "900 K": [0.0043, 0.043, 0.43, 4.3]}}, "fermi_level_below_the_valence_band_top_eV": {"300 K": [-0.19, -0.13, -0.07, 0.0], "600 K": [-0.41, -0.29, -0.17, -0.04], "900 K": [-0.64, -0.46, -0.28, -0.1]}, "conductivity_mass_in_electron_masses": {"300 K": [2.7, 2.7, 2.7, 2.8], "600 K": [2.8, 2.8, 2.8, 2.8], "900 K": [2.8, 2.8, 2.8, 2.8]}, "seebeck_mass_in_electron_masses": {"300 K": [11, 11, 11, 9.9], "600 K": [7.6, 7.6, 7.6, 7.2], "900 K": [6.1, 6.1, 6.0, 5.8]}, "highest_power_factor_over_relaxation_time_1e10_W_per_m_K2_s": {"300 K": 42, "600 K": 62, "900 K": 73}, "doping_at_that_power_factor_per_cm3": {"300 K": 1e+21, "600 K": 1e+21, "900 K": 1e+21}, "seebeck_coefficient_at_that_power_factor_microvolt_per_K": {"300 K": 203, "600 K": 248, "900 K": 271}, "gap_of_these_bands_eV": 2.86}, "structure": {"cell": {"a": 3.504, "c": 12.408}, "sites": [["Ag", "2c", "1/3", "2/3", 0.25], ["Y", "2a", 0, 0, 0], ["O", "4f", "1/3", "2/3", 0.0841]], "relaxed_in": "r²SCAN", "starting_structure": "a calculated one from the Materials Project"}, "ground_state": {"method": "r²SCAN", "program": "dft", "energy_above_hull_meV_per_atom": 0, "magnetic_order": "none"}, "notes_on_the_results": {"notes": ["The bands have a gap of 2.86 eV, against a gap of 2.89 eV without spin–orbit coupling.", "The sums count the calculated bands' states within 1.2 eV of the band edges, with BoltzTraP2's limit on the Fermi function's argument (fd._FD_XMAX) set to 60. For the second set, our script finds the mean squared velocity at each energy in bins of 0.005 meV, on up to eight randomly shifted k-meshes.", "BoltzTraP2 interpolated the bands from 301 k-points that symmetry leaves distinct, and misses further points near the edges by about 1 meV. The crystal's lattice planes lie up to 12.4 Å apart, so each k-point near a band edge was put on a line of 12 across the zone, at right angles to those planes. As a check, the sums were repeated with lines of half as many, and with a Fourier series that is smoother from one line to the next, each time with other random shifts. That changes the given tables of Seebeck coefficients and conductivities by 5% or less, with a coefficient's size taken as at least 86 μV/K and at most 500. Any that it changes by over 5%, or doesn't give, is null, as is an axis's coefficient wherever its conductivity is. So is any mass or power factor that rests on one, or itself changes by over 10%, or whose best doping isn't settled.", "The highest power factor is sought among the dopings of 10¹⁷ to 10²¹ per cm³ that give the coefficient the carriers' own sign, and leave the Fermi level within 0.5 eV of the gap. At 300, 600 and 900 K it is still rising at one of those limits."]}, "run_times": {"this_property": ["r²SCAN+SOC single point with band energies, 2 runs (8 atoms, 98 k-points): 6 s (bands at 32 k-points) and 12 s (bands at 122 k-points) on 16 vCPUs (AMD EPYC).", "r²SCAN+SOC single point with band energies (8 atoms, 98 k-points, bands at 18 k-points): 15 s on 4 vCPUs (Intel Xeon).", "r²SCAN+SOC single point with band energies (8 atoms, 98 k-points, bands at 175 k-points): 37 s on 4 vCPUs (Intel Xeon).", "BoltzTraP2, band interpolation and Boltzmann transport, 3 runs (8 atoms, 8 bands): from 13 s (301 irreducible k-points) to 18 s (199 irreducible k-points) on 4 vCPUs (AMD EPYC), summing to 45 s.", "Together these used 11 vCPU-minutes."]}}